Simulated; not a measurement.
{"film": "amorphous In–Ga oxide (In:Ga = 3:1)", "defect": "one added H", "method": "Plane-wave PAW DFT in VASP 6.6.1, with the potentials In_d, Ga_d_GW, Zn, O and H, at 450 eV, in a periodic amorphous cell of about 72 metal atoms, made self-consistent at the one k-point (¼, ¼, ¼). Each run begins with a rough one in PBEsol, which in a charged cell gives a BRMIX warning, as it starts from neutral atoms. Every run is a single point at a structure that r²SCAN relaxed in our DFT code, in a cell that a learned potential had quenched. A defect's structure is a minimum from a search about one site. It needn't be the lowest there, nor its charge the stable one. The cell has one defect for about 100 O, and a uniform background cancels any charge. Its O are matched to the perfect film's by the least movement, which also names any vacant site, and a distance from the defect is from the nearest of that site and its H. The O K edge is the absorption of X-rays by one O's 1s electron, in the dipole approximation, as the mean of three polarisations. The cell is made self-consistent, without spin, with a whole 1s electron or half of one taken from that O and from the cell, in the meta-GGA r²SCAN or LAK. With that density held, the empty levels are found at four special k-points. A line's energy is its level, plus the cost in total energy of the whole hole in the same functional, plus one constant for each method, which puts crystalline ZnO's highest peak at 537.6 eV, the median of seven published spectra, which span 1.1 eV. Lines are Gaussians, 1 eV wide at half height, and there are no vibrations or excitations of a second electron. Everything is for 528 to 548 eV. The edge is where the cross-section first reaches 0.25 Mb, the mean energy is weighted by it, and a peak is a maximum that stands out by 3% of the highest. An initial-state shift is the depth of r²SCAN's 1s level with no hole, less the mean in the perfect cell. For that, the levels of the half of the atoms that lie furthest from the defect are aligned with the perfect cell's. The O is the hydroxyl's, or at a vacancy the one within 4 Å whose level the vacancy changes most, up or down. It's compared with the O at the same site of the perfect film. A film's spectrum would be the mean over all its O. The initial-state shifts aren't corrected for the charged defect's periodic images or background. In, Ga and Zn count as bonded to O within 2.65, 2.35 and 2.5 Å, and to H within 2.45, 2.2 and 2.25, and H to O within 1.3.", "film's_making": "The film is modelled by 8 cubic, periodic and stoichiometric cells of 180 atoms, with no surface and no hydrogen of their own. A learned potential cooled each from a melt, at 10 K/ps from 1,900 to 700 K, at no pressure. r²SCAN relaxed the cells to zero pressure, though a cube keeps a shear stress of about 1 GPa, and aged them: it put a vacancy (neutral, and +2) or a proton at each O, or a hydride beside each metal atom, relaxed, undid that and relaxed again, and kept any form that was over 0.04 eV lower with no O–O or metal–metal bond. A wider search can still find lower ones. A sputtered or ALD film isn't made so, and its structure may differ.", "known_errors": "At three sites in r²SCAN with a whole hole, a 3×3×3 mesh in place of the four k-points changed the cross-section by 1% on average, and moved the edge and peaks by at most 0.1 eV, though a faint peak can come or go. No larger cell was tried, and no second code has repeated a spectrum.", "lab_check": "Six measured peaks of crystalline β-Ga₂O₃, In₂O₃ and Mg(OH)₂ were compared with our nearest ones. On the scale that we had fixed beforehand, from the highest peaks of ZnO and MgO, r²SCAN's with a whole hole were 1.0 eV off on average, or 30% of the peaks' spacing, which misses our bar of 15%. That matched different peaks of MgO, so after seeing the spectra we set the scale here on ZnO alone. On it the miss is 0.5 eV (15%) with a whole hole in either functional, which is no fresh test. Half a hole does as well on the oxides, but gives no separate first peak in the hydroxide. The heights weren't checked, and we found no measured spectrum of a film like these or of a defect.", "series": "O K edges: added H atoms in amorphous In–Ga oxide (In:Ga = 3:1)", "cell": {"name": "cell 3, site 142", "atoms_with_no_defect": "In54 Ga18 O108", "side_Å": 13.35, "film's_density_g/cm³": 6.51}, "charge": "+1", "hydrogen_is": "a hydroxyl", "atoms_within_4_Å_of_the_defect_or_described_below,_by_their_numbers_in_this_cell,_xyz_in_Å": "H 180: 0.00 0.00 0.00; O 110: 0.53 -0.57 -0.60; O 91: -0.63 0.17 1.72; O 137: 0.50 2.16 -0.71; In 49: 1.52 -1.58 0.97; Ga 58: -2.43 -0.07 1.09; O 123: -2.02 -1.75 0.23; In 19: 1.77 0.88 -1.85; In 36: -0.88 -2.07 -1.63; O 73: -2.50 1.43 -0.02; In 32: -1.23 1.87 -1.81; O 151: 2.03 0.23 2.08; O 117: -1.26 -0.28 -2.66; In 45: 0.03 1.93 2.60; O 154: 0.05 -2.58 2.11; O 142: 3.37 0.48 -0.49; Ga 70: 2.98 1.39 1.07; O 149: 2.11 -2.75 -0.71; O 156: 0.50 1.62 -3.37; In 41: -1.11 -1.20 3.42; O 128: -0.83 3.52 1.51", "O": "atom 110", "is": "a hydroxyl's O", "neighbours_(and_how_many_O_each_metal_has)": "In at 2.12 Å (5 O), In at 2.28 Å (6 O), In at 2.30 Å (6 O); H at 0.987 Å", "from_the_defect_Å": 0.99, "in_the_perfect_film": "In at 2.04 Å (6 O), In at 2.10 Å (6 O), In at 2.11 Å (6 O)", "moved_from_there_Å": 0.19, "initial-state_shift_in_r²SCAN_eV": 1.01, "of_which_the_change_from_the_perfect_film_eV": 1.7, "absorption_in_the_perfect_film": {"cross-section_in_Mb_at_every_0.5_eV_from_528_eV": {"r²SCAN, whole hole": "0.00 0.00 0.00 0.01 0.03 0.10 0.25 0.44 0.62 0.77 0.82 0.77 0.67 0.57 0.56 0.58 0.56 0.56 0.56 0.62 0.66 0.67 0.61 0.56 0.55 0.56 0.56 0.53 0.54 0.50 0.40 0.34 0.33 0.34 0.32 0.30 0.32 0.35 0.37 0.41 0.45", "r²SCAN, half a hole": "0.00 0.00 0.01 0.03 0.06 0.14 0.29 0.48 0.66 0.78 0.82 0.81 0.73 0.65 0.70 0.70 0.68 0.64 0.67 0.71 0.79 0.79 0.72 0.66 0.65 0.67 0.65 0.67 0.69 0.59 0.47 0.42 0.41 0.39 0.35 0.34 0.36 0.37 0.41 0.47 0.48", "LAK, whole hole": "0.00 0.00 0.00 0.01 0.04 0.12 0.26 0.44 0.59 0.73 0.78 0.75 0.68 0.59 0.56 0.57 0.55 0.52 0.53 0.58 0.64 0.65 0.57 0.53 0.54 0.55 0.54 0.52 0.52 0.48 0.39 0.34 0.33 0.34 0.32 0.29 0.31 0.35 0.36 0.40 0.44"}, "peaks_in_eV_(and_Mb)": {"r²SCAN, whole hole": "532.9 (0.82), 535.4 (0.58), 538.3 (0.68)", "r²SCAN, half a hole": "533.1 (0.82), 535.2 (0.71), 538.2 (0.81), 541.8 (0.69)", "LAK, whole hole": "533.0 (0.78), 538.3 (0.65)"}, "edge_eV": {"r²SCAN, whole hole": 531.01, "r²SCAN, half a hole": 530.89, "LAK, whole hole": 530.96}, "mean_energy_eV": {"r²SCAN, whole hole": 538.45, "r²SCAN, half a hole": 538.53, "LAK, whole hole": 538.44}}, "absorption_with_the_defect": {"cross-section_in_Mb_at_every_0.5_eV_from_528_eV": {"r²SCAN, whole hole": "0.00 0.00 0.00 0.00 0.00 0.00 0.00 0.00 0.01 0.05 0.13 0.30 0.52 0.72 0.82 0.82 0.89 1.10 1.19 1.09 0.98 0.86 0.76 0.76 0.76 0.78 0.72 0.65 0.64 0.61 0.54 0.47 0.42 0.39 0.34 0.31 0.29 0.27 0.26 0.27 0.30", "r²SCAN, half a hole": "0.00 0.00 0.00 0.00 0.00 0.00 0.00 0.01 0.03 0.07 0.17 0.32 0.52 0.69 0.75 0.72 0.65 0.68 0.84 0.93 0.97 0.99 0.99 0.96 1.00 1.05 0.97 0.90 0.88 0.82 0.73 0.65 0.60 0.52 0.46 0.41 0.36 0.32 0.30 0.30 0.35", "LAK, whole hole": "0.00 0.00 0.00 0.00 0.00 0.00 0.00 0.00 0.01 0.04 0.11 0.26 0.46 0.66 0.80 0.85 0.96 1.17 1.21 1.08 0.96 0.84 0.70 0.69 0.71 0.75 0.71 0.63 0.61 0.60 0.55 0.48 0.43 0.39 0.35 0.32 0.30 0.28 0.26 0.25 0.28"}, "peaks_in_eV_(and_Mb)": {"r²SCAN, whole hole": "536.9 (1.19)", "r²SCAN, half a hole": "535.0 (0.75), 538.9 (0.99), 540.4 (1.05)", "LAK, whole hole": "536.8 (1.23), 540.6 (0.75)"}, "edge_eV": {"r²SCAN, whole hole": 533.38, "r²SCAN, half a hole": 533.29, "LAK, whole hole": 533.48}, "mean_energy_eV": {"r²SCAN, whole hole": 539.33, "r²SCAN, half a hole": 539.89, "LAK, whole hole": 539.36}}, "change_from_the_perfect_film_eV": {"edge": {"r²SCAN, whole hole": 2.36, "r²SCAN, half a hole": 2.4, "LAK, whole hole": 2.52}, "mean energy": {"r²SCAN, whole hole": 0.88, "r²SCAN, half a hole": 1.36, "LAK, whole hole": 0.92}}, "run_times": ["r²SCAN ground state, with core levels and field gradients, in VASP, 2 runs (180 to 181 atoms): 660 to 786 s each on 16 vCPUs (AMD EPYC, Intel Xeon).", "r²SCAN single point with a core hole, and its absorption at that density, in VASP, 2 runs (180 to 181 atoms): 2,662 to 3,039 s each on 16 vCPUs (AMD EPYC).", "r²SCAN single point with half a core hole, and its absorption at that density, in VASP, 2 runs (180 to 181 atoms): 2,633 to 2,953 s each on 16 vCPUs (Intel Xeon).", "LAK single point with a core hole, and its absorption at that density, in VASP, 2 runs (180 to 181 atoms): 2,924 to 3,372 s each on 16 vCPUs (AMD EPYC, Intel Xeon).", "LAK ground state, with core levels and field gradients, in VASP, 2 runs (180 to 181 atoms): 690 to 916 s each on 16 vCPUs (AMD EPYC, Intel Xeon)."]}